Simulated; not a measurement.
{"formula": "ScBO3", "space_group": "R-3c", "property": "point defect", "of": {"defect": "Eu on Sc's site"}, "method": {"name": "r²SCAN supercell at one k-point, searched from several starting structures in PBEsol, relaxed in VASP, given its energies by single points in our DFT code, corrected for its size, and set against HSE06's band edges", "program": "VASP 6.6.1 for the supercells' structures, with our DFT code for their energies, our DFT code for the band edges and the permittivity, and pydefect 0.10.1 for the correction", "known_error": "Levels of a 4f shell weren't checked against measurement, but in r²SCAN Eu's lay 1.1 and 2.9 eV nearer the valence band, in two crystals, than an empirical model of spectra puts them; formation energies were 0.5 eV off for Schottky and Frenkel pairs, nearly all in halides, and a like calculation of neutral oxygen vacancies was 0.8 eV off. All those tests but the oxygen vacancies' had VASP's energies for the supercells, and not our DFT code's. The cells weren't relaxed again in our DFT code, which would usually change the energies only slightly. A capture's relaxation and emission peak are more sensitive to that."}, "notes": ["Charges from +2 to −2 were calculated, in a supercell of 80 atoms whose images lie 9.5 Å apart. There, at one mean-value k-point, away from Γ, VASP relaxed 14 defect structures with PBEsol, and then, with r²SCAN, the best at each charge that the defect held. A relaxation stops, often at its first step in the second functional, once it is predicted to gain under 4 meV more in the first or 8 meV in the second, and that gain is counted. One that runs out of steps may have up to 50 meV left. The size correction (after Kumagai and Oba) uses a static permittivity of 12.6 to 13.4 by axis.", "Where Eu has a partly filled d or f shell, its levels are less sure, since r²SCAN misplaces such a shell. Spin–orbit coupling is left out, though it is strong in the f shell of Eu.", "The remaining notes are on the crystal's structure and ground state.", "The gap in r²SCAN is typically 20 to 30% too narrow, by our tests."], "structure": {"cell": {"a": 4.763, "c": 15.302}, "sites": [["Sc", "6b", 0, 0, 0], ["B", "6a", 0, 0, 0.25], ["O", "18e", 0.2893, 0, 0.25]], "relaxed_in": "r²SCAN", "starting_structure": "a measured one from the Crystallography Open Database"}, "values": {"host_band_gap_eV": 6.3, "stable_charges": [1, 0, -1], "transition_levels": [{"charges": "+1/0", "above_valence_band_eV": 1.09, "below_conduction_band_eV": 5.21}, {"charges": "0/-1", "above_valence_band_eV": 4.18, "below_conduction_band_eV": 2.11}], "formation_energy_with_fermi_level_at_valence_band_top_eV": {"+1": -0.39, "0": 0.7, "-1": 4.89}, "formation_energy_with_fermi_level_in_mid_gap_eV": 0.7, "growth_for_these_energies": {"favours_the_defect": "most", "chemical_potentials_from_elements_at_0_K_eV": {"Eu": -6.75, "Sc": -7.99}, "in_equilibrium_with": ["solid EuBO₃ (structure by analogy)"]}, "unpaired_electrons": {"+1": 5, "0": 6, "-1": 7}, "capture_of_a_carrier": {"charge_before": -1, "captures": "hole", "zero_phonon_line_eV": 4.18, "relaxation_energy_eV": 0.77, "mean_phonon_energy_meV": 80, "huang_rhys_factor": null, "classical_barrier_to_nonradiative_capture_eV": null, "emission_peak_if_radiative_eV": 3.42, "emission_width_at_300_K_eV": 0.61}}, "ground_state": {"method": "r²SCAN", "program": "our DFT code", "energy_above_hull_meV_per_atom": 0, "magnetic_order": "none"}, "notes_on_the_results": {"notes": ["Aligned by the mean electrostatic potential, HSE06's valence-band top lies 0.82 eV below r²SCAN's, and its conduction-band bottom 0.64 eV above r²SCAN's, whose gap is 4.84 eV with the supercell's settings. Unless it is said below, a deep level stays put while those edges move, so its depth changes by that edge's shift.", "The formation energies and levels are from single points in our DFT code with r²SCAN, at the same k-point, on the structures that VASP relaxed: the perfect cell's and the defect's at charges of +1, 0 and −1. The elements' energies are our DFT code's too, as the chemical potentials are. The structures, the spins, the orbitals that decide which states count and the relaxation that follows a capture are VASP's. So are r²SCAN's own gap and band edges above, and the energy by which the perfect crystal traps a carrier, which therefore compares only roughly with the energies here. Any other structure's energy is VASP's, plus the two codes' difference at the nearest of those charges.", "At a charge of 0, with six unpaired electrons and 98% of the atoms' spin on one Eu, it has 6 O at 2.29 Å, where Sc had 6 O at 2.13 Å. At a charge of −1, with seven unpaired electrons and 96% of the atoms' spin on one Eu, it has 6 O at 2.37 Å, where Sc had 6 O at 2.13 Å. At a charge of +1, with five unpaired electrons and 86% of the atoms' spin on one Eu, it has 6 O at 2.26 Å, where Sc had 6 O at 2.13 Å.", "At a charge of −1 the defect can capture a hole from the valence-band top, which frees 4.18 eV. The atoms then move, by 1.0 amu^½ Å in mass-weighted distance, and give 0.77 eV to phonons, so the emission peaks at 3.42 eV. Of that relaxation, 0.39 eV is the correction for the cell's size, mostly for the ions' polarisation beyond it. The motion and its forces are only those within the cell. By the forces that set off that motion, the phonons' mean energy is 80 meV. That makes the band 0.58 eV wide at half its height in the cold, and 0.61 eV at 300 K. The classical barrier to capture and the Huang–Rhys factor are too sensitive to the small forces that were left on the initial structure to be given. Any error in HSE06's gap passes into these energies. Stiff modes rule the phonons' mean energy, so a Huang–Rhys factor made from it would be a lower bound. This isn't the light of a transition within Eu's own d or f shells, which wasn't calculated. The hole is taken from its band's edge, though by this method it first traps itself in this crystal, by 0.74 eV, which would lower the zero-phonon line by as much. In our tests in GaN, this method's emission peaks were 0.15 to 0.9 eV too low.", "O₂ is taken as no richer than at 1000 K and 1 bar, and all else is at 0 K. With the Fermi level less than 0.39 eV above the valence-band top, or less than 1.41 eV below the conduction-band bottom, its energy is below zero, so it would form until it had pushed the Fermi level back.", "Each charge's spin was set by Hund's rule. An electron that might trap itself beside it wasn't sought. Only the nearest neighbours are listed, so longer bonds may be left out. HSE06 often makes so wide a gap too narrow, by a few tenths of an eV or, in the widest, by over 2 eV, so levels may lie further from one edge or both than is given, and one just inside the true gap may be missed. The edges' error also passes into the formation energies of charged states, and of those with a shallow or localised carrier."]}, "run_times": {"this_property": ["Our DFT code, r²SCAN single point, 5 runs: from 5 s (10 atoms, 108 k-points) to 50 s (80 atoms, 1 k-point, spin-polarised) on 4 vCPUs, summing to 2.6 min.", "Our DFT code, HSE06 single point with band energies (10 atoms, 4×4×4 k-mesh, bands at 1 k-point): 11 s on 16 vCPUs (AMD EPYC).", "Our DFT code, r²SCAN single point with band energies (10 atoms, 196 k-points, bands at 4 k-points): 7 s on 4 vCPUs (AMD EPYC).", "Our DFT code, r²SCAN DFPT Γ-point phonons, permittivity and Born charges with their ground state (10 atoms, 108 k-points, further k-points of its own for the field's response): 11 s on 16 vCPUs (AMD EPYC).", "pydefect, finite-size charge corrections, 17 runs: 2 to 4 s each on 4 vCPUs, summing to 42 s.", "Its runs, timed or not, include those on the perfect crystal, and any on an element, but not those behind its hull of competing phases."]}}